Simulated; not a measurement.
{"formula": "AgCO2N3", "space_group": "Pbcm", "property": "refractive index and optical absorption", "method": {"name": "r²SCAN by independent particles, moved to HSE06's gap, without excitons, local fields, phonons or spin–orbit coupling", "program": "dft", "known_error": "In our tests on 54 crystals with direct gaps over 1.2 eV, it missed the refractive index measured below the gap by 3% on average, while Abbe numbers were about a quarter too high, and absorption near the edge was often only half the measured."}, "notes": ["Local fields, which are strong in a molecule or a molecular ion, would lower the index most along its bonds, and can halve the birefringence, though they hardly changed a carbonate's.", "The onsets share the error of HSE06's gap. In our tests on 80 compounds of Cu or Ag, HSE06 missed the measured gap by 0.35 eV on average, and was usually too narrow.", "The remaining notes are on the crystal's structure and ground state.", "r²SCAN puts Cu's and Ag's filled d levels too high, so such a compound's gap is typically 0.6 to 1.1 eV too narrow, and can close."], "structure": {"cell": {"a": 5.536, "b": 12.339, "c": 5.661}, "sites": [["Ag", "4d", 0.0217, 0.2125, 0.25], ["C", "4d", 0.1734, 0.47, 0.25], ["O", "4d", 0.3861, 0.0217, 0.25], ["O", "4d", 0.5184, 0.6929, 0.25], ["N", "4d", 0.1091, 0.3804, 0.25], ["N", "4d", 0.2229, 0.5736, 0.25], ["N", "4d", 0.4657, 0.596, 0.25]], "relaxed_in": "r²SCAN", "starting_structure": "a calculated one from the Materials Project"}, "values": {"refractive_index_at_long_wavelengths": 1.85, "electronic_permittivity": 3.42, "refractive_index_at_589_nm": 1.9, "refractive_index_at_589_nm_by_polarisation": {"along a": 1.87, "along b": 2.18, "along c": 1.61}, "birefringence_at_long_wavelengths": 0.526, "birefringence_at_589_nm": 0.572, "abbe_number": 22, "onset_of_direct_absorption_at_1_per_μm_eV": 4.06, "onset_above_band_gap_eV": 0.07, "onset_of_direct_absorption_at_10_per_μm_eV": 4.62, "direct_absorption_at_589_nm_per_μm": 0, "efficiency_of_an_ideal_solar_cell_0.5_μm_thick_by_direct_absorption_percent": 0.0}, "ground_state": {"method": "r²SCAN", "program": "dft", "energy_above_hull_meV_per_atom": 770, "magnetic_order": "none"}, "notes_on_the_results": {"notes": ["Every transition is moved up by 1.21 eV, which makes the least direct gap 4.00 eV, as in HSE06. That is also its band gap, to within 0.02 eV.", "The transition across r²SCAN's least direct gap, at Γ, is forbidden or nearly so: its Kane energy 2|p|²/m is under 0.01 eV. The first transition at that point whose mean Kane energy is 1 eV or more lies 0.75 eV higher.", "Some polarisation reaches 1 per μm at 4.03 eV, and at 4.34 eV all of them do, a spread of 0.31 eV. By axis, it is first reached at 4.20 eV along a, 4.34 eV along b and 4.03 eV along c.", "Up to 11 eV, the mean ε₂, smoothed by 0.1 eV, has peaks of 4.4 at 5.1 eV, 4.6 at 6.8 eV and 3.7 at 9.4 eV."]}, "run_times": {"this_property": ["HSE06 single point with band energies (28 atoms, 24 k-points, bands at 5 k-points): 24 s on 16 vCPUs (AMD EPYC).", "r²SCAN single point with independent-particle optics (28 atoms, 48 k-points, 24-point k-mesh for the optics, 184 bands, k·p interpolation between the k-points): 82 s on 4 vCPUs (AMD EPYC).", "r²SCAN single point with independent-particle optics (28 atoms, 48 k-points, 1 k-point for the optics, 44 empty bands): 31 s on 4 vCPUs (AMD EPYC).", "Together these used 14 vCPU-minutes."]}}